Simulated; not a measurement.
{"material": "amorphous Si₈₂N₁₈ at 2.577 g/cm³", "nominal_atomic_percent": {"N": 18.0, "Si": 82.0}, "how_its_cells_were_made": "Learned potentials (NEPs) cooled 6 melts of about 100 atoms (starting temperature 2500 to 3000 K) at 4.9 to 340 K/ps, at the stated density. Of several coolings of each, the amorphous one of lowest energy was annealed by the learned potential PET-MAD. The amorphous ones were 6 from NEP89. VASP, in r²SCAN+rVV10 without spin, then relaxed each glass's atoms at 0 K. Springs hindered gas molecules from forming while it was hot, and where there is Si they also hinder any O from bonding to C or H. The density is an input. So fast a quench leaves far more dangling bonds than a real film has, and the composition may really crystallise or unmix.", "cell": "Number 2 of 6. One cell's values scatter about the glass's.", "atoms_in_the_cell": {"N": 18, "Si": 82}, "structure": {"method": "A learned potential's quench, last relaxed in r²SCAN+rVV10 by our DFT code.", "cubic_cell_side_angstrom": 11.808, "positions_angstrom": {"N": [[3.64, 10.97, 2.04], [1.7, 10.12, 3.79], [9.41, 4.54, 10.65], [2.52, 8.64, 1.26], [10.12, 5.81, 8.22], [0.3, 4.12, 9.3], [1.01, 8.82, 10.51], [6.35, 8.56, 5.41], [1.07, 0.24, 6.1], [5.38, 1.21, 2.21], [0.26, 0.72, 3.6], [10.24, 8.38, 9.16], [11.44, 6.38, 10.61], [3.04, 0.88, 4.09], [7.96, 6.8, 9.74], [5.33, 11.04, 4.3], [8.37, 7.71, 7.06], [4.06, 8.67, 3.69]], "Si": [[6.31, 0.33, 9.01], [6.19, 3.84, 4.01], [10.53, 5.73, 6.51], [8.8, 10.76, 3.85], [0.02, 10.84, 6.85], [0.96, 8.65, 0.45], [8.75, 7.03, 3.42], [11.56, 5.18, 2.25], [7.21, 5.06, 5.68], [4.03, 4.27, 4.83], [2.18, 9.82, 9.63], [3.94, 9.89, 7.01], [1.23, 1.86, 6.78], [6.46, 0.31, 1.08], [5.06, 2.83, 10.84], [3.13, 5.65, 3.13], [8.71, 2.92, 10.44], [2.63, 0.27, 1.08], [1.53, 4.17, 10.59], [11.02, 1.79, 0.5], [6.76, 2.62, 9.25], [2.97, 2.38, 9.98], [4.84, 7.21, 3.11], [0.36, 0.35, 1.88], [4.09, 4.45, 7.2], [8.21, 11.42, 6.09], [7.5, 4.03, 2.05], [9.4, 7.49, 1.04], [10.5, 9.72, 5.17], [11.51, 6.72, 0.53], [4.4, 9.34, 10.26], [9.43, 4.81, 3.17], [5.18, 11.48, 10.92], [0.01, 7.73, 9.57], [9.66, 1.84, 8.52], [3.05, 6.02, 10.8], [4.27, 2.06, 1.1], [6.67, 7.04, 4.55], [1.01, 6.64, 3.66], [0.04, 2.49, 8.71], [1.74, 9.36, 7.38], [10.92, 1.85, 4.3], [1.35, 7.1, 7.67], [10.75, 5.1, 9.67], [9.13, 7.2, 8.53], [0.78, 3.39, 5.09], [2.83, 3.63, 1.94], [6.35, 4.42, 7.73], [8.95, 1.23, 3.09], [3.31, 2.28, 7.69], [6.92, 8.65, 7.06], [3.34, 6.35, 8.48], [4.65, 0.36, 7.39], [1.57, 11.77, 4.44], [0.28, 0.91, 10.38], [6.66, 5.75, 0.74], [0.28, 9.04, 3.6], [5.98, 7.96, 1.27], [4.4, 0.16, 3.21], [7.26, 1.9, 4.58], [5.15, 5.13, 10.98], [5.01, 8.05, 8.42], [4.94, 9.49, 4.94], [3.8, 7.98, 0.22], [0.87, 5.69, 5.8], [9.31, 4.16, 5.41], [2.95, 9.55, 2.69], [9.24, 9.72, 0.39], [8.27, 2.0, 0.86], [2.59, 0.13, 10.59], [0.74, 3.56, 0.89], [6.39, 6.2, 9.23], [7.39, 10.05, 1.86], [11.29, 10.04, 1.54], [9.24, 1.85, 6.12], [6.05, 0.23, 5.55], [9.53, 7.66, 5.67], [9.49, 9.84, 9.76], [7.78, 10.5, 8.24], [2.68, 2.61, 4.01], [8.49, 5.97, 11.2], [10.72, 11.58, 8.87]]}}, "density": {"method": "It's an input.", "g_per_cm3": 2.58}, "pressure": {"method": "The static pressure at that density, in r²SCAN+rVV10 by our DFT code.", "known_error": "It was within 1.5 GPa of VASP's in 19 films. It depends on the quench, and isn't a prediction of a deposited film's stress.", "gpa": 1.3}, "thermal_conductivity": {"method": "Calculated by the harmonic theory of Allen and Feldman, in r²SCAN+rVV10 without spin, by our plane-wave PAW DFT code. That relaxed the cell's atoms again at its volume, to 0.003 eV/Å, and found its force constants by perturbation theory, at 500 eV and the k-point (¼, ¼, ¼). They were interpolated to 4×4×4 wavevectors. The long-ranged forces of the Born charges are left out in this cell, where the filled and empty levels at that k-point, which may be a defect's, lie within 0.5 eV, and the levels there are smeared by 0.05 eV. A mode's diffusivity sums its couplings to the others by the heat flux, and we gave that sum's delta function a Gaussian's standard deviation of 1.2 meV, which is four spacings of the lower half of the modes. The modes have Bose–Einstein statistics, and the structure is frozen at every temperature. Anharmonicity, the long free paths of sound waves, any electrons' heat and a film's interfaces are left out.", "known_error": "It failed its check, and can read far too low. For 17 films of silicon nitride, silicon and carbon at room temperature, it gave a median 0.7 of the measured value, and 0.4 to 1.0 for eight in ten. It told them apart no better than one constant does. Hydrogenated silicon came out at a third of the measured value, and a bulk diamond-like carbon at under a tenth. Three carbon films read 0.8 to 1.5 at room temperature, and 0.4 to 0.9 at 100 K.", "cautions": ["Some of these results are doubtful; see the notes after them."], "at_300_k_w_per_m_k": 0.788, "along_x_y_and_z_at_300_k_w_per_m_k": [0.699, 0.824, 0.842], "by_temperature_w_per_m_k": {"100 K": 0.446, "150 K": 0.603, "200 K": 0.696, "250 K": 0.753, "300 K": 0.788, "400 K": 0.829, "500 K": 0.849, "600 K": 0.861}, "notes_on_the_results": {"cautions": ["In this cell, halving or doubling the Gaussian changes the value at 300 K by 11%.", "In this cell, halving or doubling the Gaussian changes the value at 100 K by 18%."]}}, "run_times": ["r²SCAN+rVV10 relaxation, perturbation theory and Allen–Feldman sums in our DFT code (100 atoms): 650 s on 16 vCPUs (AMD EPYC)."]}